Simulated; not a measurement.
{"formula": "Li3Ag3ZnF8", "space_group": "R-3m", "property": "band gap", "method": {"name": "HSE06, without phonons or spin–orbit coupling, but for the values that name the coupling", "program": "dft", "known_error": "In our tests on 80 compounds of Cu or Ag, HSE06 missed the measured gap by 0.35 eV on average, and was usually too narrow."}, "notes": ["The change that spin–orbit coupling makes to the gap is from HSE06 made self-consistent with it."], "values": {"band_gap_eV": 3.87, "gap_type": "direct", "valence_top_at": "Γ", "conduction_bottom_at": "Γ", "least_direct_gap_eV": 3.87, "band_gap_with_spin_orbit_eV": 3.75, "least_direct_gap_with_spin_orbit_eV": 3.75}, "structure": {"cell": {"a": 5.929, "c": 17.345}, "sites": [["Li", "9d", 0.5, 0, 0.5], ["Ag", "9e", 0.5, 0, 0], ["Zn", "3b", 0, 0, 0.5], ["F", "6c", 0, 0, 0.2276], ["F", "18h", 0.1642, 0.8358, 0.5638]], "relaxed_in": "r²SCAN", "starting_structure": "a calculated one from the Alexandria database"}, "ground_state": {"method": "r²SCAN", "program": "dft", "energy_above_hull_meV_per_atom": 33, "band_gap_eV": 2.45, "magnetic_order": "none"}, "notes_on_the_results": {"notes": ["The remaining notes are on the crystal's structure and ground state.", "The crystal's relaxation began in space group C2/m with 15 atoms in the primitive cell, and ended within 0.03 Å of the higher symmetry of space group R-3m."]}, "run_times": {"this_property": ["HSE06 single point with band energies (15 atoms, 60 k-points, bands at 4 k-points): 36 s on 16 vCPUs (Intel Xeon).", "r²SCAN+SOC single point with band energies (15 atoms, 36 k-points, with a search for the band edges over many further k-points): 27 s on 16 vCPUs (Intel Xeon).", "HSE06+SOC single point (15 atoms, 60 k-points): 3.3 min on 16 vCPUs (Intel Xeon).", "Together these used 69 vCPU-minutes."]}}